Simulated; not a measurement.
{"series": "The residual resistivity of Mo (bcc) with Re on sites of Mo", "what_changes": "their number", "about": "These values are gathered from the members' own records, and the series may have further members that aren't given here. A pair of members is compared in the methods that have both. The methods disagree on it if two put it in opposite orders, each by more than any stated margin, and it's otherwise too close to tell if one is within that margin. Signs are counted likewise. A percentage is null where the mean size is within the margin. Agreement between methods doesn't show that they're right.", "quantities": [{"quantity": "the residual resistivity, in µΩ·cm", "methods_and_checks": ["The Kubo–Greenwood formula on plane-wave DFT in VASP, with our own extrapolation from an added scattering rate η to none, in three random supercells of about 200 sites, with their atoms at rest after relaxations by a learned potential and then PBEsol. The cells' scatter leaves a value unsure by several per cent or more, in all the methods alike, so close members' order is unsure. We didn't calculate whether a crystal would hold so much disorder. We compared about 680 of our results with about 3 defects for each 100 sites, in PBEsol, with the dilute limit by another method and program, which they needn't match exactly. In hosts with ample carriers, about 530 defects with no spin gave a median of 0.99 times that limit, with four fifths between 0.78 and 1.22 times, and all between 0.3 and 2.5. Another 70 weak scatterers, whose limit is under 5 µΩ·cm, gave 0.8 to 2.3 times, and 34 that were run with spin 0.2 to 1.9. In semimetals and other hosts with few carriers, 46 gave 0.1 to 3.3 times. That leaves out the cases that we call unresolved and ten whose guests lay in another place, and no larger amount was compared. The functionals share these errors, so their spread is no bound on them. This method narrowly passed its lab check on crystals. r²SCAN (or PBEsol, for three with moments) was off by a factor of 1.32 on average, where our limit for passing is 1.35, against the measured residual resistivities of 21 crystals with 2 to 26% of vacancies or solutes. It gave 0.6 to 1.3 times the measured value, but 3.5 times for one nitride whose perfect crystal is unstable. It put in the right order all ten pairs that differ only in amount, and whose measured values differ by over 20%. None had interstitials or exchanged atoms, and none was of NiAl, TiN, Ru, Mo, Rh or Ir."], "members": [{"member": "6.0 for each 100 of all its sites", "note": "Spin–orbit coupling, which these values lack, raised the resistivity of a lone defect of their sort by 27% in our other runs.", "r²SCAN": 1.3, "PBEsol": 1.2, "LDA": 1.2}, {"member": "25.0 for each 100 of all its sites", "note": "Spin–orbit coupling, which these values lack, raised the resistivity of a lone defect of their sort by 27% in our other runs.", "r²SCAN": 5.4, "PBEsol": 5.3, "LDA": 5.2}], "agreement": {"margin": 2.0, "all methods": {"on_each_member's_sign": {"agree": 1, "disagree": 0, "too_close_to_tell": 1}, "on_each_pair's_order": {"agree": 1, "disagree": 0}}, "PBEsol against r²SCAN": {"on_each_member's_sign": {"agree": 1, "disagree": 0, "too_close_to_tell": 1}, "on_each_pair's_order": {"agree": 1, "disagree": 0}, "mean_difference": -0.1, "mean_absolute_difference_as_percent_of_the_mean_size": 3.0, "mean_absolute_difference_in_changes_between_members_as_percent_of_their_mean_size": 0.0}, "LDA against r²SCAN": {"on_each_member's_sign": {"agree": 1, "disagree": 0, "too_close_to_tell": 1}, "on_each_pair's_order": {"agree": 1, "disagree": 0}, "mean_difference": -0.15, "mean_absolute_difference_as_percent_of_the_mean_size": 4.5, "mean_absolute_difference_in_changes_between_members_as_percent_of_their_mean_size": 2.4}}}]}